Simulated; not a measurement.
{"formula": "Pt6TlSn", "space_group": "P4/mmm", "property": "Mössbauer parameters", "of": {"nucleus": "119Sn"}, "method": {"name": "r²SCAN", "program": "dft", "known_error": "In our tests its isomer shifts missed 27 measured ones by 0.12 mm/s on average, and its splittings were typically a quarter off, and too large for tin(II)."}, "notes": ["The parameters are for atoms at rest. Velocities are for the γ ray of 23.87 keV. The splitting has the sign of eQVzz, for the excited level's tabulated quadrupole moment Q of −132 mb (Stone, IAEA, INDC(NDS)-0833, 2021).", "The isomer shift is against CaSnO₃ or SnO₂, from the density at the nucleus by a straight line that is fitted to the measured shifts of 27 sites. How well it ranks similar crystals hasn't been tested.", "Spin–orbit coupling is left out, which can move the gradients at and beside Pt, Tl and Sn. In our tests it moved some heavy elements' by next to nothing, and Bi's in Bi₂Se₃ by over half."], "values": {"sites": {"Sn": {"isomer_shift_mm_per_s": 1.4, "quadrupole_splitting_mm_per_s": 0.14, "Vzz_1e21_V_per_m2": -1.65, "asymmetry": 0, "Vzz_axis": "along c"}}}, "structure": {"cell": {"a": 4.045, "c": 8.078}, "sites": [["Pt", "1a", 0, 0, 0], ["Pt", "1b", 0, 0, 0.5], ["Pt", "4i", 0, 0.5, 0.2565], ["Tl", "1c", 0.5, 0.5, 0], ["Sn", "1d", 0.5, 0.5, 0.5]], "relaxed_in": "r²SCAN", "starting_structure": "a calculated one from the Alexandria database"}, "ground_state": {"method": "r²SCAN", "program": "dft", "energy_above_hull_meV_per_atom": 7, "magnetic_order": "none"}, "notes_on_the_results": {"notes": ["By Löwdin's projections, Sn's valence shell holds 1.43 s and 2.54 p electrons, of which the p orbital along the axis of Vzz holds 0.85 electrons, and the two across it 0.85 each on average. These counts move charge from anions to cations, so they compare only between sites with like neighbours, and to about 0.03 electron. In our tests an imbalance of under 0.2 electron followed the gradient poorly. In a few test crystals an s electron was worth about +3.6 mm/s of shift, and a p electron −0.4."]}, "run_times": {"this_property": ["r²SCAN single point with electric field gradients (8 atoms, 2,744 k-points): 25 s on 16 vCPUs (Intel Xeon).", "r²SCAN single point with electric field gradients (8 atoms, 1,440 k-points): 50 s on 4 vCPUs (Intel Xeon).", "r²SCAN single point (8 atoms, 648 k-points): 37 s on 4 vCPUs (Intel Xeon).", "Together these used 12 vCPU-minutes."]}}